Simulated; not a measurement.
{"formula": "AcRuIrGe2", "space_group": "I-4m2", "property": "Mössbauer parameters", "of": {"nucleus": "99Ru"}, "method": {"name": "r²SCAN", "program": "dft", "known_error": "In our tests its isomer shifts missed 11 measured ones by 0.06 mm/s on average, of a range of 1.9."}, "notes": ["The parameters are for atoms at rest. Velocities are for the γ ray of 89.4 keV. The coupling is eQVzz, for the excited level's tabulated quadrupole moment Q of +231 mb (Stone, IAEA, INDC(NDS)-0833, 2021).", "The isomer shift is against Ru metal, from the density at the nucleus by a straight line that is fitted to the measured shifts of 11 sites. Four of those are complex ions, which we calculated in salts of our own choice. We haven't compared this nucleus's calculated couplings with measured ones.", "Spin–orbit coupling is left out, which can move the gradients at and beside Ir. In our tests it moved some heavy elements' by next to nothing, and Bi's in Bi₂Se₃ by over half."], "values": {"sites": {"Ru": {"isomer_shift_mm_per_s": -0.53, "quadrupole_coupling_mm_per_s": -0.13, "Vzz_1e21_V_per_m2": -1.67, "asymmetry": 0, "Vzz_axis": "along c"}}}, "structure": {"cell": {"a": 4.3, "c": 10.693}, "sites": [["Ac", "2a", 0, 0, 0], ["Ru", "2c", 0, 0.5, 0.25], ["Ir", "2d", 0, 0.5, 0.75], ["Ge", "4e", 0, 0, 0.3624]], "relaxed_in": "r²SCAN", "starting_structure": "a calculated one from the Alexandria database"}, "ground_state": {"method": "r²SCAN", "program": "dft", "energy_above_hull_meV_per_atom": 0, "magnetic_order": "none"}, "notes_on_the_results": {"notes": ["By Löwdin's projections, Ru's d orbitals hold 7.48 electrons, and dxy + dx²−y² − (dxz + dyz)/2 − dz² is −0.24, with z along the axis of Vzz. These counts move charge from anions to cations, so they compare only between sites with like neighbours, and to about 0.03 electron. A positive imbalance makes Vzz more positive, but uneven p orbitals, which aren't counted, often outweigh it."]}, "run_times": {"this_property": ["r²SCAN single point with electric field gradients, 2 runs (5 atoms): 92 s (1,944 k-points) and 2.5 min (4,000 k-points) on 4 vCPUs (Intel Xeon).", "r²SCAN single point (5 atoms, 864 k-points): 47 s on 4 vCPUs (Intel Xeon).", "Together these used 19 vCPU-minutes."]}}